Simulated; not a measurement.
{"title": "Bi in place of Si, by its depth in Si(001)-2×1, with its top layer of P", "sort": "surface segregation", "process": "epitaxy on Si from the vapour, or its doping, pretreatment or contamination", "equation": "Bi (deep) + Si (shallow) → Bi (shallow) + Si (deep)", "surface": "Si(001)-2×1, with its top layer of P: rows of dimers, eight to a cell. It is clean.", "series": [{"series": "surface segregation, as the dopant changes (crystal: Si; face: (001)-2×1; cover: none; top layers: with its top layer of P; where the dopant replaces only Si, whose outermost layer is the buried second one)", "what_changes": "the dopant", "here": "Bi"}, {"series": "surface segregation, as the top layers change (dopant: Bi; crystal: Si; face: (001)-2×1; cover: none)", "what_changes": "the top layers", "here": "with its top layer of P, where the dopant replaces only Si, whose outermost layer is the buried second one"}], "method": {"slab": "The slab has 14 atomic layers, and was built at the bulk's r²SCAN+rVV10 lattice constants. Its lowest two layers are held, as is the underside's ending of H. The top's reconstruction and cover were chosen, and weren't tested against others. The dopant was relaxed from the lattice's sites. No other form, such as an interstitial, was searched for. For this record DFT relaxed all but the 64 held atoms of the slab's 256 (BiSi₂₀₇P₁₆H₃₂), in a periodic cell of 15.37 by 15.37 Å at 90° (2.36 nm²) that is 32.5 Å high.", "dft": "Plane-wave PAW DFT in our DFT code, with a cutoff of 510 eV (around which the plane waves fade out), the single k-point (0.25, 0.25), Gaussian smearing of 0.02 eV and a dipole correction. Structures were converged on r²SCAN+rVV10's own forces, to 0.03 eV/Å unless a doubt says otherwise, by our optimiser, in which a learned potential only chooses the next point. Each energy is then a single point with a search for lower electronic states, magnetic ones included. The values in HSE06-D3(BJ), rev-vdW-DF2 and RPBE are such single points on r²SCAN+rVV10's structures, and not those methods' own minima or saddles. RPBE has no dispersion term, so can put a state that dispersion binds, as it does a large adsorbed molecule, far too high.", "search": "Each slab was relaxed by DFT from the built lattice, with no search for rebuilt forms, so a lower form may exist.", "warnings": "The optimiser's points go through the program's interface for dynamics, which can warn of a trajectory's energy whenever the search jumps to an unrelated structure. A real change of electronic state at a given structure shows against its single point, and is then listed as a doubt."}, "known_errors": ["This sort of step missed our check against measurements. Against 6 measured segregation enthalpies on Si(001) and Ge(001), r²SCAN+rVV10 was off by 0.29 eV on average (53% of their mean size), and too low in 4. On the same structures the error was 0.30 eV (53%) in HSE06-D3(BJ), 0.26 eV (47%) in rev-vdW-DF2, 0.28 eV (51%) in RPBE. Of 9 differences over 0.3 eV between those cases, r²SCAN+rVV10 had the right sign in 8, and was off by 0.39 eV (72%) on average. The references are all one laboratory's, from growth that may not have reached equilibrium, and no compound was checked.", "On our structures, mostly of non-metals, VASP's single points repeated 133 of r²SCAN+rVV10's barriers to 0.008 eV on average (1% of their mean size), and 159 reaction energies to 0.012 eV (1%). A finer k-mesh moved such values by under 0.01 eV on average (under 1%), and by 0.17 eV at most.", "Segregation energies can depend more on the k-mesh than that average, where the dopant gives a carrier. A dopant can also give its carrier to the surface's own states, and its energy then needn't have levelled off by the deep reference's layer.", "Energies are electronic ones, extrapolated to no smearing, with no zero-point, thermal or entropy terms and no spin–orbit coupling. They hold for this slab and coverage, and the slab's size wasn't varied for this case."], "doubts": ["Some of these results are doubtful; see the notes after them."], "values": [{"quantity": "segregation energy to the second atomic layer", "definition": "The neutral slab's energy with the Bi atom there, less that with it in the ninth atomic layer, so it's negative where the shallower site is favoured. There is one Bi atom to 236 Å² of the face, so neither state is the dilute bulk's.", "eV": {"r²SCAN+rVV10": -1.04, "HSE06-D3(BJ)": -0.96, "rev-vdW-DF2": -1.03, "RPBE": -1.05}, "agreement": "The slab's 3 methods with dispersion agree on the sign, and span 0.08 eV, or 8% of r²SCAN+rVV10's value. RPBE, without dispersion, has the same sign as r²SCAN+rVV10."}, {"quantity": "segregation energy to the third atomic layer (between the dimer rows)", "definition": "As for the value before, at this site.", "eV": {"r²SCAN+rVV10": -0.51, "HSE06-D3(BJ)": -0.49, "rev-vdW-DF2": -0.47, "RPBE": -0.49}, "agreement": "The slab's 3 methods with dispersion agree on the sign, and span 0.04 eV, or 8% of r²SCAN+rVV10's value. RPBE, without dispersion, has the same sign as r²SCAN+rVV10."}, {"quantity": "segregation energy to the third atomic layer (under a dimer row)", "definition": "As for the value before, at this site.", "eV": {"r²SCAN+rVV10": 0.33, "HSE06-D3(BJ)": 0.31, "rev-vdW-DF2": 0.33, "RPBE": 0.38}, "agreement": "The slab's 3 methods with dispersion agree on the sign, and span 0.02 eV, or 6% of r²SCAN+rVV10's value. RPBE, without dispersion, has the same sign as r²SCAN+rVV10."}, {"quantity": "segregation energy to the fourth atomic layer (between the dimer rows)", "definition": "As for the value before, at this site.", "eV": {"r²SCAN+rVV10": -0.33, "HSE06-D3(BJ)": -0.29, "rev-vdW-DF2": -0.31, "RPBE": -0.32}, "agreement": "The slab's 3 methods with dispersion agree on the sign, and span 0.04 eV, or 12% of r²SCAN+rVV10's value. RPBE, without dispersion, has the same sign as r²SCAN+rVV10."}, {"quantity": "segregation energy to the fourth atomic layer (under a dimer row)", "definition": "As for the value before, at this site.", "eV": {"r²SCAN+rVV10": 0.27, "HSE06-D3(BJ)": 0.19, "rev-vdW-DF2": 0.29, "RPBE": 0.36}, "agreement": "The slab's 3 methods with dispersion agree on the sign, and span 0.10 eV, or 37% of r²SCAN+rVV10's value. RPBE, without dispersion, has the same sign as r²SCAN+rVV10."}, {"quantity": "segregation energy to the sixth atomic layer", "definition": "As for the value before, at this site.", "eV": {"r²SCAN+rVV10": -0.02, "HSE06-D3(BJ)": -0.04, "rev-vdW-DF2": -0.01, "RPBE": 0.0}, "agreement": "The slab's 3 methods with dispersion agree on the sign, and span 0.03 eV."}], "notes": ["HSE06-D3(BJ)'s values are less sure, since the program warned of the state “Bi in the third atomic layer (between the dimer rows)”, the state “Bi in the third atomic layer (under a dimer row)”, the state “Bi in the fourth atomic layer (under a dimer row)”, the state “Bi in the sixth atomic layer” and the state “Bi in the ninth atomic layer” (gap may close)."], "states": {"about": "All of these are r²SCAN+rVV10's, unless a key names another method. An atom's number is its place in the cell, and a bonded neighbour is any atom within about 1.3 times the sum of the covalent radii, which at a saddle can be a mere contact. Bader's charges are left out where their basins were doubtful, and on a slab with covalent bonds between like atoms, where their signs can mislead. Löwdin's are on another scale, and are too positive by the electrons that their orbitals miss, as their mean shows. Atoms' moments are Hirshfeld's. A slab's gap and edges are those of the whole thin slab at its k-points, surface states and underside included, so they aren't the material's own. Those points omit Γ, so they can overstate even the slab's gap, and serve only to compare states. The dipole is the whole cell's, and is positive where its positive end is on top.", "each": [{"state": "Bi in the second atomic layer", "formula": "BiSi₂₀₇P₁₆H₃₂", "forms_relaxed_by_dft": 4, "bonded_neighbours_Å": {"Bi23": "Si39 2.69, Si38 2.76, P11 2.79, P7 2.81"}, "loewdin_charges_e": {"Bi23": 0.37, "mean of all atoms": 0.04}, "moments_muB": {"cell": 1.0, "P7": 0.19, "P11": 0.18, "Si38": 0.12}, "gap_eV": {"r²SCAN+rVV10": 0.39, "HSE06-D3(BJ)": 0.64}, "band_edges_from_the_vacuum_eV": {"r²SCAN+rVV10": {"highest_filled": -5.47, "lowest_empty": -5.08}, "HSE06-D3(BJ)": {"highest_filled": -5.6, "lowest_empty": -4.96}}, "dipole_e_Å": -1.06, "positions_Å": "P7 8.73 3.41 24.84; P11 8.72 8.12 24.83; Bi23 7.68 5.77 23.75; Si38 5.56 5.77 21.98; Si39 9.55 5.76 21.83"}, {"state": "Bi in the third atomic layer (between the dimer rows)", "formula": "BiSi₂₀₇P₁₆H₃₂", "forms_relaxed_by_dft": 2, "bonded_neighbours_Å": {"Bi38": "Si58 2.69, Si54 2.69, Si22 2.71, Si23 2.71"}, "loewdin_charges_e": {"Bi38": 0.26, "mean of all atoms": 0.04}, "moments_muB": {"cell": 1.0}, "gap_eV": {"r²SCAN+rVV10": 0.15, "HSE06-D3(BJ)": 0.26}, "band_edges_from_the_vacuum_eV": {"r²SCAN+rVV10": {"highest_filled": -4.87, "lowest_empty": -4.72}, "HSE06-D3(BJ)": {"highest_filled": -4.81, "lowest_empty": -4.55}}, "dipole_e_Å": -1.07, "positions_Å": "Si22 3.33 5.77 23.46; Si23 8.21 5.76 23.46; Bi38 5.77 5.77 22.28; Si54 5.77 3.66 20.60; Si58 5.77 7.87 20.61"}, {"state": "Bi in the third atomic layer (under a dimer row)", "formula": "BiSi₂₀₇P₁₆H₃₂", "forms_relaxed_by_dft": 2, "bonded_neighbours_Å": {"Bi39": "Si55 2.58, Si59 2.58, Si24 2.60, Si23 2.60"}, "loewdin_charges_e": {"Bi39": 0.31, "mean of all atoms": 0.04}, "moments_muB": {"cell": 1.0}, "gap_eV": {"r²SCAN+rVV10": 0.08, "HSE06-D3(BJ)": 0.17}, "band_edges_from_the_vacuum_eV": {"HSE06-D3(BJ)": {"highest_filled": -4.65, "lowest_empty": -4.48}}, "dipole_e_Å": -1.05, "positions_Å": "Si23 7.77 5.77 23.46; Si24 11.45 5.76 23.46; Bi39 9.61 5.77 21.63; Si55 9.61 3.61 20.22; Si59 9.61 7.92 20.22"}, {"state": "Bi in the fourth atomic layer (between the dimer rows)", "formula": "BiSi₂₀₇P₁₆H₃₂", "forms_relaxed_by_dft": 2, "bonded_neighbours_Å": {"Bi58": "Si74 2.69, Si75 2.69, Si38 2.70, Si42 2.70"}, "loewdin_charges_e": {"Bi58": 0.25, "mean of all atoms": 0.04}, "moments_muB": {"cell": 1.0}, "gap_eV": {"r²SCAN+rVV10": 0.14, "HSE06-D3(BJ)": 0.25}, "band_edges_from_the_vacuum_eV": {"r²SCAN+rVV10": {"highest_filled": -4.79, "lowest_empty": -4.65}, "HSE06-D3(BJ)": {"highest_filled": -4.72, "lowest_empty": -4.47}}, "dipole_e_Å": -1.03, "positions_Å": "Si38 5.77 5.53 22.40; Si42 5.77 9.85 22.40; Bi58 5.77 7.69 20.79; Si74 3.72 7.69 19.04; Si75 7.81 7.69 19.04"}, {"state": "Bi in the fourth atomic layer (under a dimer row)", "formula": "BiSi₂₀₇P₁₆H₃₂", "forms_relaxed_by_dft": 2, "bonded_neighbours_Å": {"Bi59": "Si43 2.57, Si39 2.57, Si76 2.60, Si75 2.60"}, "loewdin_charges_e": {"Bi59": 0.29, "mean of all atoms": 0.04}, "moments_muB": {"cell": 0.95}, "gap_eV": {"r²SCAN+rVV10": 0.06, "HSE06-D3(BJ)": 0.14}, "band_edges_from_the_vacuum_eV": {"HSE06-D3(BJ)": {"highest_filled": -4.63, "lowest_empty": -4.49}}, "dipole_e_Å": -1.09, "positions_Å": "Si39 9.61 5.56 21.82; Si43 9.61 9.81 21.82; Bi59 9.61 7.69 20.36; Si75 7.35 7.69 19.07; Si76 11.87 7.69 19.07"}, {"state": "Bi in the sixth atomic layer", "formula": "BiSi₂₀₇P₁₆H₃₂", "forms_relaxed_by_dft": 2, "bonded_neighbours_Å": {"Bi87": "Si102 2.62, Si75 2.64, Si71 2.64, Si103 2.66"}, "loewdin_charges_e": {"Bi87": 0.27, "mean of all atoms": 0.04}, "moments_muB": {"cell": 0.99}, "gap_eV": {"r²SCAN+rVV10": 0.08, "HSE06-D3(BJ)": 0.16}, "band_edges_from_the_vacuum_eV": {"HSE06-D3(BJ)": {"highest_filled": -4.68, "lowest_empty": -4.52}}, "dipole_e_Å": -1.1, "positions_Å": "Si71 7.60 3.62 19.39; Si75 7.60 7.91 19.39; Bi87 7.63 5.77 17.85; Si102 5.53 5.77 16.28; Si103 9.84 5.76 16.38"}, {"state": "Bi in the ninth atomic layer", "formula": "BiSi₂₀₇P₁₆H₃₂", "forms_relaxed_by_dft": 2, "bonded_neighbours_Å": {"Bi139": "Si122 2.63, Si151 2.63, Si155 2.63, Si123 2.65"}, "loewdin_charges_e": {"Bi139": 0.27, "mean of all atoms": 0.04}, "moments_muB": {"cell": 1.0}, "gap_eV": {"r²SCAN+rVV10": 0.08, "HSE06-D3(BJ)": 0.17}, "band_edges_from_the_vacuum_eV": {"HSE06-D3(BJ)": {"highest_filled": -4.71, "lowest_empty": -4.55}}, "dipole_e_Å": -1.16, "positions_Å": "Si122 5.54 7.69 15.27; Si123 9.86 7.68 15.36; Bi139 7.72 7.69 13.80; Si151 7.70 5.55 12.26; Si155 7.69 9.83 12.26"}]}, "notes_on_the_results": {"doubts": ["As DFT relaxed the state “Bi in the third atomic layer (under a dimer row)”, P8–Bi39 and P11–Bi39 parted."]}, "run_times": ["a run of our DFT code that needed more memory, 16 runs (256 atoms): 343 to 1,316 s each on 16 vCPUs (AMD EPYC, Intel Xeon).", "r²SCAN+rVV10 relaxation in our DFT code, with the learned potential PET-MAD choosing the steps, 16 runs (256 atoms): 417 to 1,892 s each on 32 vCPUs (AMD EPYC, Intel Xeon).", "r²SCAN+rVV10 single point in our DFT code, with a search for lower electronic states, 16 runs (256 atoms): 299 to 1,659 s each on 16 vCPUs (AMD EPYC, Intel Xeon, Intel Xeon 6975P-C, Intel Xeon Platinum 8259CL).", "rev-vdW-DF2 single point in our DFT code, with a search for lower electronic states, 7 runs (256 atoms): 250 to 911 s each on 16 vCPUs (AMD EPYC, Intel Xeon).", "RPBE single point in our DFT code, with a search for lower electronic states, 7 runs (256 atoms): 213 to 694 s each on 16 vCPUs (AMD EPYC, Intel Xeon).", "HSE06-D3(BJ) single point in our DFT code, with a search for lower electronic states, 6 runs (256 atoms): 587 to 885 s each on 32 vCPUs (AMD EPYC).", "HSE06-D3(BJ) single point in our DFT code, with a search for lower electronic states (256 atoms): 36 s on one H100."]}